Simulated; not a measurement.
{"formula": "AgAlTe2", "space_group": "I-42d", "property": "the gap and the moments in a hybrid functional", "method": {"name": "a hybrid functional, starting from the crystal as relaxed in r²SCAN+rVV10", "program": "dft", "settings": {"hybrid": "r2SCAN0"}, "run_in": "r²SCAN0", "as_run": ["The DFT code calculated the crystal as relaxed in r²SCAN+rVV10, with no atom moved, in r²SCAN0, which has 25% exact exchange at every range, with the rest of exchange and correlation from r²SCAN."], "in_general": "Bands and any moments are made self-consistent in the hybrid from the ground state's magnetic order, with atoms held and without spin–orbit coupling. The less a crystal screens, the more exact exchange it needs. In our tests against 125 nonmagnetic solids' measured gaps, HSE06 was mostly nearer where PBE0 gave under 5 eV, which averaged 0.5 too wide. PBE0 was nearer above. Beyond 6.5 eV both fell short. The DFT code gives the levels and the moments, and our own scripts find the band edges among them.", "caveats": ["Spin–orbit coupling, which is left out, may narrow this gap. In our tests on 257 tellurides, pooled over methods from PBE and r²SCAN to hybrids and G₀W₀, it took 0.2 eV off the gap in the median, and up to 0.6."]}, "notes": ["The DFT code calculated the crystal as relaxed in r²SCAN+rVV10, with no atom moved, in r²SCAN0, which has 25% exact exchange at every range, with the rest of exchange and correlation from r²SCAN."], "structure": {"cell": {"a": 6.344, "c": 12.019}, "sites": [["Ag", "4a", 0, 0, 0], ["Al", "4b", 0, 0, 0.5], ["Te", "8d", 0.2706, 0.25, 0.125]], "relaxed_in": "r²SCAN+rVV10", "starting_structure": "a measured one from the Crystallography Open Database"}, "values": {"band_gap_by_r²SCAN0_in_eV": 3.06}, "notes_on_the_results": {"notes": ["Band gap (r²SCAN0): 3.06 eV, direct, at Γ. Spin–orbit coupling, which is left out, may narrow this gap. In our tests on 257 tellurides, pooled over methods from PBE and r²SCAN to hybrids and G₀W₀, it took 0.2 eV off the gap in the median, and up to 0.6. r²SCAN+rVV10's own gap is 1.71 eV, and direct."]}, "run_times": {"this_calculation": ["r²SCAN0 single point with band energies (8 atoms, 75 k-points, bands at 5 k-points): 1.9 min on 16 vCPUs (Intel Xeon)."]}}